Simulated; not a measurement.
{"formula": "PbEu2I6", "space_group": "R-3m", "property": "magnetocrystalline anisotropy and orbital moments", "method": {"name": "r²SCAN with spin–orbit coupling, by second variation with a local stand-in for r²SCAN's exchange–correlation kernel in the spins' response", "program": "dft", "known_error": "On insulators of Gd and Eu in our tests, the results that passed our checks missed the measured anisotropy by up to 0.4 meV for each such atom."}, "notes": ["These values belong to the calculated collinear order, which may well not be the real one, and another order would have others.", "The finest k-mesh has 392 points, with 210 empty bands and a smearing of 0.05 eV.", "An element's sites are numbered as they come in the structure.", "The remaining notes are on the crystal's structure and ground state.", "r²SCAN can make the volume of a compound of divalent Eu 5% too small.", "r²SCAN puts europium's filled 4f states too high, so the real gap may be much wider than r²SCAN's.", "With spin–orbit coupling a gap in r²SCAN+rVV10 is usually too narrow, so it needn't be nearer the real one than the gap without.", "r²SCAN+rVV10 can choose the wrong magnetic order, or give one to a crystal that really has none."], "caution": "Some of these results are doubtful; see the notes after them.", "structure": {"cell": {"a": 4.614, "c": 63.161}, "sites": [["Pb", "3a", 0, 0, 0], ["Eu", "6c", 0, 0, 0.4444], ["I", "6c", 0, 0, 0.0821], ["I", "6c", 0, 0, 0.1932], ["I", "6c", 0, 0, 0.304]], "relaxed_in": "r²SCAN+rVV10", "starting_structure": "a calculated one, made by putting other elements into a structure from the Materials Project or the Crystallography Open Database and relaxing it with the learned potential PET-OMat"}, "values": {"anisotropy_constant_MJ_per_m3": null}, "ground_state": {"method": "r²SCAN+rVV10", "program": "dft", "energy_above_hull_meV_per_atom": 7, "magnetic_order": "ferromagnetic", "kind_of_order_is_decided_in_this_method": false}, "notes_on_the_results": {"notes": ["None of the figures below is given as a value, since in r²SCAN Eu's f shell has an orbital moment of 0.18 μB against its spin, so it isn't just half filled, and semilocal functionals misjudge f levels that lie so near the Fermi level.", "Spin–orbit coupling is added to the collinear state by second variation. In r²SCAN the spin moments within atomic spheres are Eu 6.93, I1 −0.03, I2 −0.04 μB. The net spin moment gives μ₀M = 0.42 T. Without spin–orbit coupling, and on a rough k-mesh, the gap is about 0.5 eV.", "The spins come out lying in the plane at right angles to c. Along c they cost 0.365 meV per magnetic atom more, so K = −0.301 MJ/m³, to within about 0.160 from the k-points and their smearing.", "Orbital moments within atomic spheres, in second variation, with the spins along c and then along a, and positive where parallel to the atom's spin: Eu −0.172 and −0.176; I1 0.002 and 0.002; I2 0.002 and 0.002 μB.", "Nor is the anisotropy settled, since in the self-consistent runs with spin–orbit coupling it has next to no gap.", "The remaining notes are on the crystal's structure and ground state.", "The magnetic order is undecided, since the lowest states are too close to rank with confidence."]}, "run_times": {"this_property": ["r²SCAN single point with force-theorem magnetic anisotropy (9 atoms, 49 k-points, spin-polarised): 95 s on 4 vCPUs (Intel Xeon).", "r²SCAN single point with force-theorem magnetic anisotropy (9 atoms, 49 k-points, 392-point k-mesh for the non-self-consistent bands, spin-polarised): 67 s on 16 vCPUs (AMD EPYC).", "pymatgen, Ewald sums of magnetic dipoles: 1 s on 4 vCPUs (Intel Xeon).", "r²SCAN+SOC single point (9 atoms, 392 k-points): 3.6 min on 16 vCPUs (Intel Xeon).", "Together these used 81 vCPU-minutes."]}}